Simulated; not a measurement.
{"formula": "HfVO4", "space_group": "P2/c", "property": "refractive index and optical absorption", "method": {"name": "r²SCAN+U by independent particles, moved to HSE06's gap, without excitons, local fields, phonons or spin–orbit coupling", "program": "dft", "known_error": "We have no test on magnets, and in our tests on 54 other crystals with direct gaps over 1.2 eV, it missed the refractive index measured below the gap by 3% on average."}, "notes": ["The onsets share the error of HSE06's gap. In our tests on seven magnetic oxides of Ti or V, HSE06's gap was 0.9 to 2.2 eV wider than the measured one.", "The remaining notes are on the crystal's structure and ground state.", "r²SCAN+U can choose the wrong magnetic order, or give one to a crystal that really has none.", "A U can give moments to a compound with one d electron that really has none, as it does the metal SrVO₃, and VO₂, whose ions really pair."], "caution": "Some of these results are doubtful; see the notes after them.", "structure": {"cell": {"a": 4.852, "b": 5.116, "c": 5.002, "beta": 96.78}, "sites": [["Hf", "2e", 0, 0.2389, 0.25], ["V", "2f", 0.5, 0.6985, 0.25], ["O", "4g", 0.2365, 0.0789, 0.5948], ["O", "4g", 0.2527, 0.4359, 0.9822]], "relaxed_in": "r²SCAN+U (U = 1 eV on V)", "starting_structure": "a calculated one from the Alexandria database"}, "values": {"refractive_index_at_long_wavelengths": 2.26, "electronic_permittivity": 5.1, "refractive_index_at_589_nm": 2.32, "refractive_index_at_589_nm_by_polarisation": {"along b": 2.27, "at 12° from c": 2.28, "at 18° from a": 2.42}, "birefringence_at_long_wavelengths": 0.133, "birefringence_at_589_nm": 0.145, "abbe_number": 25, "onset_of_direct_absorption_at_1_per_μm_eV": 3.14, "onset_above_band_gap_eV": 0.35, "onset_of_direct_absorption_at_10_per_μm_eV": 4.75, "direct_absorption_at_589_nm_per_μm": 0, "efficiency_of_an_ideal_solar_cell_0.5_μm_thick_by_direct_absorption_percent": 3.0}, "ground_state": {"method": "r²SCAN+U", "program": "dft", "energy_above_hull_meV_per_atom": 10, "magnetic_order": "antiferromagnetic"}, "notes_on_the_results": {"notes": ["Every transition is moved up by 1.59 eV, which makes the least direct gap 2.94 eV, as in HSE06. The band gap in HSE06 is 2.79 eV, and without phonons nothing is absorbed between the two.", "The transition across r²SCAN+U's least direct gap is forbidden or nearly so: its Kane energy 2|p|²/m is under 0.01 eV. No transition at that point up to 3.0 eV higher has a mean Kane energy of 1 eV.", "Some polarisation reaches 1 per μm at 2.97 eV, and at 3.94 eV all of them do, a spread of 0.97 eV. The first polarisation lies along b and the last at 18° from a, 90° apart. In between, the strongest absorption falls back to 1.7 per μm, at 3.58 eV.", "Up to 10 eV, the mean ε₂, smoothed, has peaks of 0.48 at 4.0 eV, 3.6 at 5.1 eV, 4.4 at 6.0 eV and 7.2 at 8.0 eV.", "Sunlight (AM1.5G) offers 3.2 mA/cm² above the band gap of 2.79 eV, of which a film 500 nm thick on a mirror, with no reflection at its front, absorbs 1.3 by direct transitions. With only the radiative loss of a perfect absorber with that gap, a film's efficiency would be 3.0%. That is as uncertain as the absorption near the edge.", "The shift exceeds the gap that it corrects, so the strength of the absorption near the edge is uncertain. Where that absorption is strong, the index is uncertain too, even at long wavelengths. In a magnet one shift for all transitions is crude, and those within an ion's own shell, which colour many such crystals, are missing."]}, "run_times": {"this_property": ["HSE06 single point with band energies (24 atoms, 36 k-points, bands at 8 k-points, spin-polarised): 89 s on 16 vCPUs (AMD EPYC).", "r²SCAN+U single point with independent-particle optics, 2 runs (24 atoms, 160 k-points, spin-polarised): 47 s (1 k-point for the optics, 70 empty bands) and 36 min (100 empty bands) on 16 vCPUs (AMD EPYC).", "Together these used 10 vCPU-hours."]}}